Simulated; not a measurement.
{"formula": "YNiZn4", "space_group": "Pmma", "property": "plasma frequency and Fermi velocity", "method": {"name": "r²SCAN", "program": "The DFT code and BoltzTraP2 26.3.1", "known_error": "In our tests on 28 metals, its plasma frequencies missed the measured ones by 13% in the median and were mostly too high, most of all in the magnets Fe and FeSn, at 1.7 and 2.6 times the measured."}, "notes": ["BoltzTraP2 interpolated the bands from 1211 irreducible k-points. The sums over the Fermi surface are at 300 K, without spin–orbit coupling. The plasma frequency is Drude's, unscreened. All electrons are taken to have one mean free path λ, which isn't calculated. Correlations that make electrons heavier are left out."], "caution": "The crystal's structure or ground state is in some doubt; see the notes after the results.", "structure": {"cell": {"a": 7.178, "b": 4.036, "c": 6.697}, "sites": [["Y", "2e", 0.25, 0, 0.3864], ["Ni", "2e", 0.25, 0, 0.7849], ["Zn", "2a", 0, 0, 0], ["Zn", "2f", 0.25, 0.5, 0.0379], ["Zn", "4j", 0.0635, 0.5, 0.6924]], "relaxed_in": "r²SCAN", "starting_structure": "a calculated one from the Alexandria database"}, "values": {"plasma_frequency_eV": 4.14, "rms_fermi_velocity_1e5_m_per_s": 4.85, "resistivity_times_mean_free_path_1e-16_ohm_m2": 15.1, "lowest_plasma_frequency_eV": 2.74, "highest_plasma_frequency_eV": 5.51, "resistivity_times_mean_free_path_along_best_axis_1e-16_ohm_m2": 9.09, "resistivity_times_mean_free_path_along_worst_axis_1e-16_ohm_m2": 29.3}, "ground_state": {"method": "r²SCAN", "program": "dft", "energy_above_hull_meV_per_atom": 47, "magnetic_order": "none"}, "notes_on_the_results": {"notes": ["The plasma frequency is 5.51 eV along b, 3.69 along a and 2.74 along c, with a root mean square of 4.14. On their own k-mesh, these sums have 0.45 states per eV and atom at the Fermi level.", "The resistivity times λ is 9.09 × 10⁻¹⁶ Ω m² along b, 18.3 along a and 29.3 along c, with a harmonic mean of 15.1.", "The remaining notes are on the crystal's structure and ground state.", "Another structure of this formula, one built by analogy with a form of CeNiZn₄, in space group P-6m2, lies 41 meV per atom below the crystal."]}, "run_times": {"this_property": ["r²SCAN single point with band energies, 7 runs (12 atoms, 224 k-points): from 8 s (bands at 81 k-points) to 30 s (bands at 1,211 k-points) on 16 vCPUs (AMD EPYC), summing to 1.7 min.", "BoltzTraP2, band interpolation and Boltzmann transport, 4 runs (12 atoms): from 4 s (7 bands, 81 irreducible k-points) to 13 s (8 bands, 1,211 irreducible k-points) on 4 vCPUs (AMD EPYC), summing to 28 s.", "Together these used 29 vCPU-minutes."]}}